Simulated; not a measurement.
{"formula": "MgSiAsP", "space_group": "Cc", "property": "Seebeck coefficient against doping and temperature", "of": {"carriers": "electrons"}, "method": {"name": "Boltzmann equation at a constant relaxation time, on r²SCAN's bands with spin–orbit coupling", "program": "The DFT code and BoltzTraP2 26.3.1"}, "notes": ["BoltzTraP2 interpolated the bands from 468 k-points that symmetry leaves distinct, and misses further points near the edges by about 1 meV.", "Each mass is that of one parabolic band with as many electrons and the same conductivity or Seebeck coefficient.", "The values without an axis are for grains of all orientations side by side. In so low a symmetry the axes are the conductivity's principal ones, which are found anew at each doping and temperature.", "While one sign of carrier conducts, the coefficient depends on how the relaxation time changes with energy, and not on its length. The second set of values has scattering in proportion to the density of states, which in doped crystals missed measurements by more, nearly always falling short, and sometimes had the wrong sign.", "Doping only moves the Fermi level in the static crystal's bands, which is crude at 10²¹ per cm³. Phonon drag and polarons are left out, and whether the crystal can be so doped or so heated isn't calculated.", "The remaining notes are on the crystal's structure and ground state.", "The gap in r²SCAN is typically 20 to 30% too narrow, by our tests."], "caution": "Some of these results are doubtful; see the notes after them.", "values": {"net_doping_per_cm3": [1e+18, 1e+19, 1e+20, 1e+21], "seebeck_coefficient_microvolt_per_K": {"300 K": [-360, -174, -52, null], "600 K": [-455, -262, -113, null], "900 K": [-528, -334, -173, null]}, "seebeck_coefficient_with_scattering_by_density_of_states_microvolt_per_K": {"300 K": [-310, -133, -26, null], "600 K": [-398, -207, -50, null], "900 K": [-450, -254, -80, null]}, "seebeck_coefficient_by_axis_microvolt_per_K": {"best conducting": {"300 K": [-359, -173, -51, null], "600 K": [-453, -260, -110, null], "900 K": [-523, -329, -187, null]}, "second": {"300 K": [-359, -173, -51, null], "600 K": [-453, -260, -108, null], "900 K": [-522, -328, -166, null]}, "third": {"300 K": [-362, -177, -55, null], "600 K": [-461, -268, -120, null], "900 K": [-540, -346, -165, null]}}, "conductivity_over_relaxation_time_1e18_per_ohm_m_s": {"300 K": [0.078, 0.77, 7.1, null], "600 K": [0.075, 0.74, 6.9, null], "900 K": [0.071, 0.71, 6.7, null]}, "conductivity_over_relaxation_time_by_axis_1e18_per_ohm_m_s": {"best conducting": {"300 K": [0.081, 0.8, 7.2, null], "600 K": [0.077, 0.76, 7.0, null], "900 K": [0.072, 0.72, 6.9, null]}, "second": {"300 K": [0.081, 0.8, 7.1, null], "600 K": [0.077, 0.76, 6.9, null], "900 K": [0.071, 0.71, 6.6, null]}, "third": {"300 K": [0.071, 0.71, 6.9, null], "600 K": [0.07, 0.7, 6.9, null], "900 K": [0.07, 0.69, 6.5, null]}}, "undoped_seebeck_coefficient_microvolt_per_K": {"900 K": -386}, "undoped_seebeck_coefficient_with_scattering_by_density_of_states_microvolt_per_K": {"900 K": -774}, "undoped_seebeck_coefficient_by_axis_microvolt_per_K": {"best conducting": {"900 K": -316}, "second": {"900 K": -400}, "third": {"900 K": -446}}, "undoped_conductivity_over_relaxation_time_1e18_per_ohm_m_s": {"900 K": 0.00042}, "undoped_conductivity_over_relaxation_time_by_axis_1e18_per_ohm_m_s": {"best conducting": {"900 K": 0.00044}, "second": {"900 K": 0.00042}, "third": {"900 K": 0.00041}}, "undoped_carriers_of_each_sign_per_cm3": {"900 K": 4300000000000000.0}, "fermi_level_above_the_conduction_band_bottom_eV": {"300 K": [-0.04, 0.03, 0.21, null], "600 K": [-0.14, -0.01, 0.19, null], "900 K": [-0.27, -0.08, 0.16, null]}, "conductivity_mass_in_electron_masses": {"300 K": [0.36, 0.37, 0.4, null], "600 K": [0.38, 0.38, 0.41, null], "900 K": [0.4, 0.4, 0.42, null]}, "seebeck_mass_in_electron_masses": {"300 K": [0.35, 0.36, 0.38, null], "600 K": [0.37, 0.38, 0.45, null], "900 K": [0.44, 0.44, 0.54, null]}, "highest_power_factor_over_relaxation_time_1e10_W_per_m_K2_s": {"300 K": 5.9, "600 K": 21, "900 K": 41}, "doping_at_that_power_factor_per_cm3": {"300 K": 4e+20, "600 K": 8e+20, "900 K": 9e+20}, "seebeck_coefficient_at_that_power_factor_microvolt_per_K": {"300 K": -45, "600 K": -68, "900 K": -93}, "with_a_coefficient_of_at_least_100_microvolt_per_K": {"highest_power_factor_over_relaxation_time_1e10_W_per_m_K2_s": {"300 K": 2.4, "600 K": 11, "900 K": 40}, "doping_at_that_power_factor_per_cm3": {"300 K": 2e+19, "600 K": 2e+20, "900 K": 7e+20}, "seebeck_coefficient_at_that_power_factor_microvolt_per_K": {"300 K": -134, "600 K": -100, "900 K": -101}}, "gap_of_these_bands_eV": 1.52}, "structure": {"cell": {"a": 8.232, "b": 8.232, "c": 6.594, "beta": 127.78}, "sites": [["Mg", "4a", 0, 0.1317, 0], ["Si", "4a", 0.0118, 0.3802, 0.4996], ["As", "4a", 0.1519, 0.1429, 0.7494], ["P", "4a", 0.1127, 0.3969, 0.2502]], "relaxed_in": "r²SCAN", "starting_structure": "a calculated one from the Open Quantum Materials Database"}, "ground_state": {"method": "r²SCAN", "program": "dft", "energy_above_hull_meV_per_atom": 2, "magnetic_order": "none"}, "notes_on_the_results": {"notes": ["The bands have a gap of 1.52 eV, against a gap of 1.53 eV without spin–orbit coupling.", "Within 0.3 eV of their bottom, the conduction bands have minima at Γ (one valley).", "The undoped values hang on the gap, and the coefficient above all on the assumption that electrons and holes have the same relaxation time. At 900 K they hold only for a perfect crystal, since a real one's defects can outnumber so few carriers. At 900 K the coefficient can be tens of μV/K off, since the sums count no state over 18 kT from the Fermi level. At 300 and 600 K the gap is too wide for the sums to give them.", "A null Seebeck coefficient at one doping is where the Fermi level would lie over 0.5 eV beyond the gap, which wasn't calculated.", "The highest power factor is sought among the dopings of 10¹⁷ to 10²¹ per cm³ that give the coefficient the carriers' own sign, and leave the Fermi level within 0.5 eV of the gap. At 600 and 900 K it is still rising at one of those limits. At 300, 600 and 900 K its coefficient is under 100 μV/K in size, so the carriers' own conduction of heat would leave a poor thermoelectric."], "on_the_method": {"known_error": "In our only tests with gaps over 1 eV in r²SCAN, on three oxides and TiCoSb, whose gaps reach 2.2 eV, it fell short of all 14 measured coefficients, typically by a third."}}, "run_times": {"this_property": ["r²SCAN+SOC single point with band energies, 3 runs (8 atoms, 60 k-points): from 16 s (bands at 72 k-points) to 39 s (bands at 214 k-points) on 16 vCPUs (AMD EPYC), summing to 93 s.", "BoltzTraP2, band interpolation and Boltzmann transport (8 atoms, 16 bands, 468 irreducible k-points): 12 s on 4 vCPUs (Intel Xeon).", "BoltzTraP2, band interpolation and search for valleys (8 atoms, 16 bands, 468 irreducible k-points): 5 s on 4 vCPUs (Intel Xeon).", "Together these used 26 vCPU-minutes."]}}